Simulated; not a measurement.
{"formula": "Pd2Te", "space_group": "Pnma", "property": "electric field gradients and quadrupole couplings", "method": {"name": "r²SCAN", "program": "our DFT code", "known_error": "In our tests on 74 crystals, 83 quadrupole couplings of various elements lay typically 10% from the measured ones, and within 25% four times in five, though small ones can be far off."}, "notes": ["The gradients are for atoms at rest. Vzz is the tensor's principal value of largest size. A coupling is the size of eQVzz/h, for the isotope's tabulated quadrupole moment Q (Stone, IAEA, INDC(NDS)-0833, 2021). A site's number counts its element's sites in the structure's order.", "Spin–orbit coupling is left out, which can move the gradients at and beside Te. In our tests it moved some heavy elements' by next to nothing, and Bi's in Bi₂Se₃ by over half."], "caution": "Some of these results are doubtful; see the notes after them.", "values": {"sites": {"Pd1": {"Vzz_1e21_V_per_m2": -1.28, "asymmetry": 0.13, "Vzz_axis": "towards a neighbouring Te", "isotope": "105Pd", "quadrupole_coupling_size_MHz": 20.4, "highest_NQR_line_MHz": 6.11}, "Pd2": {"Vzz_1e21_V_per_m2": -3.32, "asymmetry": 0.15, "Vzz_axis": "towards a neighbouring Te", "isotope": "105Pd", "quadrupole_coupling_size_MHz": 53.0, "highest_NQR_line_MHz": 15.8}, "Te": {"Vzz_1e21_V_per_m2": -3.81, "asymmetry": 0.78}}}, "structure": {"cell": {"a": 8.871, "b": 3.899, "c": 6.607}, "sites": [["Pd", "4c", 0.0752, 0.25, 0.1581], ["Pd", "4c", 0.3798, 0.25, 0.9908], ["Te", "4c", 0.1372, 0.25, 0.7632]], "relaxed_in": "r²SCAN", "starting_structure": "a calculated one from the Alexandria database"}, "ground_state": {"method": "r²SCAN", "program": "our DFT code", "energy_above_hull_meV_per_atom": 30, "magnetic_order": "none"}, "notes_on_the_results": {"notes": ["By Löwdin's projections, Pd1's d orbitals hold 9.42 electrons, and dxy + dx²−y² − (dxz + dyz)/2 − dz² is +0.06, with z along the axis of Vzz; Pd2's d orbitals hold 9.38 electrons, and dxy + dx²−y² − (dxz + dyz)/2 − dz² is −0.03, with z along the axis of Vzz. These counts move charge from anions to cations, so they compare only between sites with like neighbours, and to about 0.03 electron. A positive imbalance makes Vzz more positive, but uneven p orbitals, which aren't counted, often outweigh it.", "The gradient at Pd1 and Pd2 is what is left of large parts that cancel. In our repeats of gradients over 0.3 × 10²¹ V/m² that passed our other checks, our DFT code's and VASP's sizes differed by over a quarter at 3 of 36 sites of Pd and 12 of 55 of Pt.", "At Te, a coarser mesh of k-points may change the gradient by up to a quarter, or by 0.04 × 10²¹ V/m² where it is small."]}, "run_times": {"this_property": ["Our DFT code, r²SCAN single point with electric field gradients (12 atoms, 840 k-points): 17 s on 16 vCPUs (AMD EPYC).", "Our DFT code, r²SCAN single point with electric field gradients (12 atoms, 360 k-points): 30 s on 4 vCPUs (AMD EPYC).", "Our DFT code, r²SCAN single point (12 atoms, 360 k-points): 49 s on 4 vCPUs (AMD EPYC).", "Together these used 9.8 vCPU-minutes."]}}